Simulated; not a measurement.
{"formula": "LaPd2Al4", "space_group": "Pnma", "property": "electric field gradients and quadrupole couplings", "method": {"name": "r²SCAN", "program": "our DFT code", "known_error": "In our tests on 74 crystals, 83 quadrupole couplings of various elements lay typically 10% from the measured ones, and within 25% four times in five, though small ones can be far off."}, "notes": ["The gradients are for atoms at rest. Vzz is the tensor's principal value of largest size. A coupling is the size of eQVzz/h, for the isotope's tabulated quadrupole moment Q (Stone, IAEA, INDC(NDS)-0833, 2021). A site's number counts its element's sites in the structure's order."], "caution": "Some of these results are doubtful; see the notes after them.", "structure": {"cell": {"a": 17.356, "b": 4.239, "c": 7.16}, "sites": [["La", "4c", 0.1167, 0.25, 0.0144], ["Pd", "4c", 0.2362, 0.25, 0.5465], ["Pd", "4c", 0.4635, 0.25, 0.8391], ["Al", "4c", 0.0965, 0.25, 0.5016], ["Al", "4c", 0.2977, 0.25, 0.2309], ["Al", "4c", 0.311, 0.25, 0.8497], ["Al", "4c", 0.4585, 0.25, 0.2154]], "relaxed_in": "r²SCAN", "starting_structure": "a guess, made by putting other elements into a known structure and scaling its cell"}, "values": {"sites": {"La": {"Vzz_1e21_V_per_m2": 4.25, "asymmetry": 0.61, "isotope": "139La", "quadrupole_coupling_size_MHz": 21.2, "highest_NQR_line_MHz": 4.36}, "Pd1": {"Vzz_1e21_V_per_m2": 2.66, "asymmetry": 0.92, "isotope": "105Pd", "quadrupole_coupling_size_MHz": 42.5, "highest_NQR_line_MHz": 11.4}, "Pd2": {"Vzz_1e21_V_per_m2": -4.87, "asymmetry": 0.39, "isotope": "105Pd", "quadrupole_coupling_size_MHz": 77.7, "highest_NQR_line_MHz": 22.6}, "Al1": {"Vzz_1e21_V_per_m2": -1.72, "asymmetry": 0.43, "Vzz_axis": "along a (towards a neighbouring Pd)", "isotope": "27Al", "quadrupole_coupling_size_MHz": 6.08, "highest_NQR_line_MHz": 1.76}, "Al2": {"Vzz_1e21_V_per_m2": 1.45, "asymmetry": 1.0, "isotope": "27Al", "quadrupole_coupling_size_MHz": 5.16, "highest_NQR_line_MHz": 1.37}, "Al3": {"Vzz_1e21_V_per_m2": -0.68, "asymmetry": 0.75, "Vzz_axis": "at 54° to its shortest bond (to Pd)", "isotope": "27Al", "quadrupole_coupling_size_MHz": 2.41, "highest_NQR_line_MHz": 0.664}, "Al4": {"Vzz_1e21_V_per_m2": 1.75, "asymmetry": 0.37, "Vzz_axis": "at 80° to its shortest bond (to Pd)", "isotope": "27Al", "quadrupole_coupling_size_MHz": 6.21, "highest_NQR_line_MHz": 1.82}}}, "ground_state": {"method": "r²SCAN", "program": "our DFT code", "energy_above_hull_meV_per_atom": 2, "magnetic_order": "none"}, "notes_on_the_results": {"notes": ["At Al3, a coarser mesh of k-points changes the gradient by 10%.", "By Löwdin's projections, Al1's p orbital along the axis of Vzz holds 0.78 electrons, and the two across it 0.72 each on average; Al2's p orbital along the axis of Vzz holds 0.68 electrons, and the two across it 0.76 each on average; Al4's p orbital along the axis of Vzz holds 0.71 electrons, and the two across it 0.76 each on average. These counts move charge from anions to cations, so they compare only between sites with like neighbours, and to about 0.03 electron. In our tests an imbalance of under 0.2 electron followed the gradient poorly.", "The gradient at Pd1 and Pd2 is what is left of large parts that cancel. In our repeats of gradients over 0.3 × 10²¹ V/m² that passed our other checks, our DFT code's and VASP's sizes differed by over a quarter at 3 of 36 sites of Pd and 12 of 55 of Pt.", "At La, Pd1 and Pd2, a coarser mesh of k-points may change the gradient by up to a quarter, or by 0.04 × 10²¹ V/m² where it is small.", "Where the asymmetry is near 1, Vzz's sign and axis say little.", "The remaining notes are on the crystal's structure and ground state.", "The crystal's relaxation moved far from the starting structure."]}, "run_times": {"this_property": ["Our DFT code, r²SCAN single point with electric field gradients, 2 runs (28 atoms): 13 s (192 k-points) and 13 s (100 k-points) on 16 vCPUs.", "Our DFT code, r²SCAN single point (28 atoms, 160 k-points): 37 s on 16 vCPUs (Intel Xeon).", "Together these used 17 vCPU-minutes."]}}